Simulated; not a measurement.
{"series": "Capture at the (+2/+1) level of O_C in diamond, alone and with a neighbouring defect", "what_changes": "the neighbour", "about": "These values are gathered from the members' own records, and the series may have further members that aren't given here. A pair of members is compared in the methods that have both. The methods disagree on it if two put it in opposite orders, each by more than any stated margin, and it's otherwise too close to tell if one is within that margin. Signs are counted likewise. A percentage is null where the mean size is within the margin. Agreement between methods doesn't show that they're right.", "quantities": [{"quantity": "the level above the valence band, in eV", "methods_and_checks": ["DFT, in supercells of 120 to 224 sites, with the screened hybrid HSE06, r²SCAN with 1/ε∞ of exact exchange (DD-r²SCAN), the middle-range hybrid HISS and plain r²SCAN. Each has its own band edges and its own curves, along the line between the two charges' minima. A small v is a vacancy. HSE06's levels passed their lab check, missing 55 measured ones, mostly in Si, Ge and GaN, by 0.13 eV on average (10% of the gap), while HISS's and r²SCAN's failed it. HSE06's differences within a host missed by 0.14 eV, nearly their own mean size, its only three in oxides were about 0.4 eV too shallow, and no gate oxide or silicon nitride was checked."], "members": [{"member": "O_C", "note": "Its own record has further notes. It's outside the gap in r²SCAN.", "HSE06": 0.33, "DD-r²SCAN": 0.35, "HISS": 0.47, "r²SCAN": -0.08}, {"member": "O_C–v_C", "note": "Its own record has further notes. It's outside the gap in r²SCAN.", "HISS": 0.16, "r²SCAN": -0.05}, {"member": "O_C–O_C", "note": "Its own record has further notes.", "HSE06": 1.58, "DD-r²SCAN": 1.56, "HISS": 1.85, "r²SCAN": 1.0}, {"member": "Mg_C–O_C", "note": "Its own record has further notes. It's outside the gap in r²SCAN.", "HSE06": 0.42, "DD-r²SCAN": 0.39, "HISS": 0.57, "r²SCAN": -0.06}, {"member": "O_C–S_C", "note": "Its own record has further notes.", "HSE06": 1.29, "DD-r²SCAN": 1.28, "HISS": 1.58, "r²SCAN": 0.7}, {"member": "Ge_C–O_C", "note": "Its own record has further notes. It's outside the gap in r²SCAN.", "HSE06": 0.25, "DD-r²SCAN": 0.25, "HISS": 0.41, "r²SCAN": -0.21}, {"member": "As_C–O_C", "note": "Its own record has further notes.", "HSE06": 0.43, "DD-r²SCAN": 0.68, "HISS": 0.9, "r²SCAN": 0.05}, {"member": "O_C–Sn_C", "note": "Its own record has further notes. It's outside the gap in r²SCAN.", "HSE06": 0.05, "DD-r²SCAN": 0.05, "HISS": 0.23, "r²SCAN": -0.42}]}, {"quantity": "the mean of the two charges' relaxation energies, in eV", "methods_and_checks": ["DFT, in supercells of 120 to 224 sites, with the screened hybrid HSE06, r²SCAN with 1/ε∞ of exact exchange (DD-r²SCAN), the middle-range hybrid HISS and plain r²SCAN. Each has its own band edges and its own curves, along the line between the two charges' minima. A small v is a vacancy. These missed their lab check: 20 in HSE06, mostly in GaN, were too large by 0.17 eV on average (53% of their mean), as an offset and not a factor, though changes within a host were good to 28%."], "members": [{"member": "O_C", "note": "Its own record has further notes.", "HSE06": 0.61, "DD-r²SCAN": 0.65, "HISS": 0.88, "r²SCAN": 0.46}, {"member": "O_C–v_C", "note": "Its own record has further notes."}, {"member": "O_C–O_C", "note": "Its own record has further notes.", "HSE06": 1.02, "DD-r²SCAN": 1.06, "HISS": 1.32, "r²SCAN": 0.83}, {"member": "Mg_C–O_C", "note": "Its own record has further notes. r²SCAN's rests on an extended curve.", "HSE06": 1.13, "DD-r²SCAN": 1.17, "HISS": 1.41, "r²SCAN": 1.1}, {"member": "O_C–S_C", "note": "Its own record has further notes.", "HSE06": 1.21, "DD-r²SCAN": 1.25, "HISS": 1.48, "r²SCAN": 1.05}, {"member": "Ge_C–O_C", "note": "Its own record has further notes.", "HSE06": 0.8, "DD-r²SCAN": 0.82, "HISS": 1.05}, {"member": "As_C–O_C", "note": "Its own record has further notes. HSE06's, DD-r²SCAN's and r²SCAN's rest on an extended curve.", "HSE06": 1.25, "DD-r²SCAN": 1.31, "HISS": 1.47, "r²SCAN": 1.1}, {"member": "O_C–Sn_C", "note": "Its own record has further notes.", "HSE06": 0.83, "DD-r²SCAN": 0.85, "HISS": 1.09}]}, {"quantity": "the classical barrier to capturing a hole, in eV, where the level is in the gap and the curves give one under 2.5", "methods_and_checks": ["DFT, in supercells of 120 to 224 sites, with the screened hybrid HSE06, r²SCAN with 1/ε∞ of exact exchange (DD-r²SCAN), the middle-range hybrid HISS and plain r²SCAN. Each has its own band edges and its own curves, along the line between the two charges' minima. A small v is a vacancy. These missed their lab check: half of 16 in HSE06 were 0.12 to 2.3 eV where the measured activation energy is under 0.09, so a high one doesn't show that the real capture is slow."], "members": [{"member": "O_C", "note": "Its own record has further notes.", "HSE06": 0.0, "DD-r²SCAN": 0.0, "HISS": 0.0}, {"member": "O_C–v_C", "note": "Its own record has further notes.", "HSE06": 0.09, "DD-r²SCAN": 0.01, "HISS": 0.0}, {"member": "O_C–O_C", "note": "Its own record has further notes.", "r²SCAN": 0.02}, {"member": "Mg_C–O_C", "note": "Its own record has further notes.", "HISS": 0.08}, {"member": "O_C–S_C", "note": "Its own record has further notes.", "r²SCAN": 0.01}, {"member": "Ge_C–O_C", "note": "Its own record has further notes.", "HSE06": 0.06, "DD-r²SCAN": 0.06, "HISS": 0.02}, {"member": "As_C–O_C", "note": "Its own record has further notes."}, {"member": "O_C–Sn_C", "note": "Its own record has further notes."}]}]}